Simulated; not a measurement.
{"formula": "Ag2Au7", "space_group": "P-31m", "property": "relaxed structure and formation energy", "method": {"name": "r²SCAN", "program": "dft", "known_error": "On alloys and other crystals with few anions or none in our tests, it missed measured formation enthalpies by 0.05 eV per atom and volumes by 1.5% on average. Its competing phases and elements may have used any of our builds. Put on one zero, their energies agreed within 0.13 meV per atom in nine of ten, but about one magnetic run in fifty ended in another state."}, "notes": ["A learned potential took the relaxation's first steps, and DFT finished it. No distortion of lower symmetry was looked for, except any that an order of spins or orbitals brings, so the crystal may be unstable against one.", "The values with spin–orbit coupling rest on a further run, with no atom moved. All the others leave it out.", "The hull is built from a list of measured and predicted phases of these elements, in the same method. Most of those were relaxed by a learned potential and then loosely by DFT, which in a few left the potential's cell as it was.", "In our tests the cohesive energies of 22 transition metals missed by 0.4 eV per atom on average, and a compound carries its elements' errors in proportion.", "The states at the Fermi level are averaged over about 0.1 eV.", "A label such as Au1 counts that element's sites, in the structure's order.", "The formation energy is relative to fcc Ag and fcc Au.", "Our list of phases has no other structure of this formula, so none was compared."], "values": {"formation_energy_eV_per_atom": -0.041, "energy_above_hull_meV_per_atom": 12, "cohesive_energy_eV_per_atom": 3.34, "band_gap_eV": 0.0, "states_at_fermi_level_per_eV_per_atom": 0.26, "unenhanced_sommerfeld_coefficient_mJ_per_K2_per_mol_of_atoms": 0.61, "density_g_per_cm3": 16.85, "volume_Å3_per_atom": 17.46, "magnetic_order": "none", "formation_energy_with_spin_orbit_eV_per_atom": -0.039, "band_gap_with_spin_orbit_eV": 0.0, "states_at_fermi_level_with_spin_orbit_per_eV_per_atom": 0.27, "dimensions_of_bonding": 3, "is_polar": false, "nearest_neighbours_Å": {"Ag–Au": 2.9, "Au–Au": 2.9}, "neighbours": {"Ag": "9 Au (6 at 2.90 and 3 at 2.91 Å) and 3 Ag at 2.91 Å [cuboctahedron]", "Au1": "6 Au at 2.90 Å and 6 Ag at 2.91 Å [cuboctahedron]", "Au2": "2 Ag at 2.90 Å and 10 Au at 2.90 to 2.95 Å [cuboctahedron]"}, "lowest_mixture_of_other_formulas": [{"formula": "AgAu3", "space_group": "Pm-3m", "share_of_atoms": 0.8, "formation_energy_eV_per_atom": -0.06, "structure_is_from": "the Materials Project"}, {"formula": "AgAu8", "space_group": "I4/mmm", "share_of_atoms": 0.2, "formation_energy_eV_per_atom": -0.028, "structure_is_from": "Alexandria"}], "energy_above_that_mixture_meV_per_atom": 12}, "structure": {"cell": {"a": 5.038, "c": 7.149}, "sites": [["Ag", "2c", "1/3", "2/3", 0], ["Au", "1a", 0, 0, 0], ["Au", "6k", 0.3341, 0, 0.3307]], "relaxed_in": "r²SCAN", "before_relaxation": {"source": "a calculated one from the Alexandria database", "space_group": "P-31m", "cell": {"a": 5.08, "c": 7.234}, "sites": [["Ag", "2c", "1/3", "2/3", 0], ["Au", "1a", 0, 0, 0], ["Au", "6k", 0.3334, 0, 0.3311]]}}, "notes_on_the_results": {"notes": ["The relaxed crystal is itself among the listed phases, one from Alexandria.", "No lower state came from starting with parallel spins."]}, "run_times": {"relaxation_and_ground_state": ["The learned potential PET-MAD, first guess at the structure, which DFT may not use (9 atoms): 17 s on 4 vCPUs (Intel Xeon).", "r²SCAN single point, 4 runs (9 atoms): from 5 s (245 k-points, light settings) to 11 s (700 k-points) on 4 vCPUs, summing to 34 s.", "r²SCAN single point (9 atoms, 245 k-points, spin-polarised, light settings): 3 s on one H100 GPU.", "r²SCAN relaxation (9 atoms, 294 k-points, 6 steps): 12 s on 4 vCPUs (Intel Xeon 6975P-C).", "r²SCAN relaxation (9 atoms, 700 k-points, 6 steps): 11 s on 16 vCPUs (AMD EPYC).", "r²SCAN single point with band energies (9 atoms, 294 k-points, bands at 151 k-points): 12 s on 16 vCPUs (AMD EPYC).", "r²SCAN single point with density of states (9 atoms, 144 k-points, 1,152-point k-mesh for the density of states): 13 s on 4 vCPUs (AMD EPYC).", "r²SCAN+SOC single point with density of states (9 atoms, 144 k-points, 1,152-point k-mesh for the density of states): 3 s on one H100 GPU.", "Together these used 11 vCPU-minutes and 6 s of an H100."]}}